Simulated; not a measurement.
{"formula": "Zr4BiSb", "space_group": "I4mm", "property": "electric field gradients and quadrupole couplings", "method": {"name": "r²SCAN", "program": "dft", "known_error": "In our tests on 74 crystals, 83 quadrupole couplings of various elements lay typically 10% from the measured ones, and within 25% four times in five, though small ones can be far off."}, "notes": ["Spin–orbit coupling is left out, which can move the gradients at and beside Bi and Sb. In our tests it moved some heavy elements' by next to nothing, and Bi's in Bi₂Se₃ by over half."], "caution": "Some of these results are doubtful; see the notes after them.", "values": {"sites": null}, "structure": {"cell": {"a": 4.169, "c": 16.069}, "sites": [["Zr", "2a", 0, 0, 0], ["Zr", "2a", 0, 0, 0.3528], ["Zr", "4b", 0, 0.5, 0.1712], ["Bi", "2a", 0, 0, 0.813], ["Sb", "2a", 0, 0, 0.5352]], "relaxed_in": "r²SCAN", "starting_structure": "a calculated one from the Open Quantum Materials Database"}, "ground_state": {"method": "r²SCAN", "program": "dft", "energy_above_hull_meV_per_atom": 0, "magnetic_order": "none"}, "notes_on_the_results": {"notes": ["The gradients are for atoms at rest. Vzz is the tensor's principal value of largest size, in 10²¹ V/m², and η its asymmetry. C_Q is the size of eQVzz/h, for ²⁰⁹Bi, which has spin 9/2 and Q = −422 mb (arXiv:2503.19488). A site's number counts its element's sites in the structure's order. None is given as a value, since a gradient at Bi didn't settle.", "The gradient at Bi didn't settle, since its Vzz of about −0.26 changes by 0.08 on a coarser mesh of k-points.", "Vzz at other sites: Zr1 −8.30, Zr2 −9.40, Zr3 −4.13, Sb −3.16.", "At another element's site that isn't called unsure, a coarser mesh of k-points may change the gradient by up to a quarter, or by 0.04 × 10²¹ V/m² where it is small."]}, "run_times": {"this_property": ["r²SCAN single point with electric field gradients (6 atoms, 3,087 k-points, 800 eV cutoff): 33 s on 16 vCPUs (AMD EPYC).", "r²SCAN single point with electric field gradients (6 atoms, 1,600 k-points, 800 eV cutoff): 78 s on 4 vCPUs (AMD EPYC).", "Together these used 14 vCPU-minutes."]}}